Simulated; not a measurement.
{"formula": "CsPbTmBr6", "space_group": "P312", "property": "effective masses", "method": {"name": "r²SCAN+rVV10 without spin–orbit coupling or phonons, as the bare bands' conductivity masses, averaged over each edge's carriers at 300 K", "program": "Our DFT code and BoltzTraP2 26.3.1"}, "notes": ["A carrier's mass is the harmonic mean over directions.", "The distance to the next band is the least at one k-point, among the states within 0.1 eV of the edge.", "Spin–orbit coupling on its heavy atoms can change the masses markedly.", "Real 4f levels, which are left out, can lie within the gap, and then take the place of a band edge.", "Coordinates of k are in the reciprocal axes of the conventional cell.", "The remaining notes are on the crystal's structure and ground state.", "Tm is calculated as trivalent, with its 4f electrons held in the core, so their moment and levels are left out. Its PAW file is pslibrary's, regenerated with an added f projector that was set by agreement with VASP.", "Tm's empty 4f level may really lie below the conduction band, and narrow the gap.", "The gap in r²SCAN+rVV10 is usually too narrow, unless a real 4f level lies inside it.", "With spin–orbit coupling a gap in r²SCAN+rVV10 is usually too narrow, so it needn't be nearer the real one than the gap without.", "The ground state's values with spin–orbit coupling are our DFT code's without it, plus the changes that VASP finds in r²SCAN, since our DFT code can't add it with our PAW files that hold 4f electrons in the core."], "caution": "Some of these results are doubtful; see the notes after them.", "values": {"electron_mass_mₑ": 1.6, "electron_masses_by_direction_mₑ": {"in the ab plane": 1.5, "along c": 2.1}, "electron_density_of_states_mass_mₑ": 2.4, "effective_density_of_conduction_states_at_300_K_per_cm3": 9.5e+19, "conduction_bottom_at": "near k = (0.33, 0.33, 0.29)", "distance_to_the_next_conduction_band_eV": 0.11, "hole_mass_mₑ": 6.8, "hole_masses_by_direction_mₑ": {"in the ab plane": 5.5, "along c": 13}, "hole_density_of_states_mass_mₑ": 6.5, "effective_density_of_valence_states_at_300_K_per_cm3": 4.1e+20, "valence_top_at": "near k = (0.33, 0.33, 0.29)", "distance_to_the_next_valence_band_eV": 0.53}, "structure": {"cell": {"a": 7.576, "c": 7.449}, "sites": [["Cs", "1a", 0, 0, 0], ["Pb", "1d", "1/3", "2/3", 0.5], ["Tm", "1f", "2/3", "1/3", 0.5], ["Br", "6l", 0.3913, 0.0258, 0.7201]], "relaxed_in": "r²SCAN+rVV10", "starting_structure": "a calculated one from the Alexandria database"}, "ground_state": {"method": "r²SCAN+rVV10", "program": "our DFT code", "energy_above_hull_meV_per_atom": 47, "magnetic_order_without_4f_moments": "none"}, "notes_on_the_results": {"notes": ["The remaining notes are on the crystal's structure and ground state.", "The ground state's band edges weren't searched for again with spin–orbit coupling, so its gap with that may be too wide."], "on_the_method": {"known_error": "We have no test on bands as narrow as its holes', whose masses depend strongly on the functional, and whose real carriers often hop as small polarons."}}, "run_times": {"this_property": ["Our DFT code, r²SCAN+rVV10 single point with band energies, 2 runs (9 atoms, 3×3×3 k-mesh): 8 s (bands at 1 k-point) and 20 s (bands at 24 k-points) on 4 vCPUs (Intel Xeon).", "Our DFT code, r²SCAN+rVV10 single point with band energies, 4 runs (9 atoms, 3×3×3 k-mesh): from 13 s (bands at 139 k-points) to 43 s (bands at 320 k-points) on 16 vCPUs (Intel Xeon), summing to 1.8 min.", "BoltzTraP2, band interpolation and Boltzmann transport (9 atoms, 5 bands, 277 irreducible k-points): 6 s on 4 vCPUs (AMD EPYC).", "Together these used 31 vCPU-minutes."]}}